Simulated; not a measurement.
{"formula": "BaGeO3", "space_group": "C2/c", "property": "elastic stiffness", "method": {"name": "r²SCAN, from the stresses under strains of about 1% with the atoms relaxed, at 0 K", "program": "dft", "known_error": "In our tests of r²SCAN on semiconductors and insulators without moments, the bulk modulus was typically 6% from the measured one (167 crystals), and the shear modulus 4%, mostly too high (57)."}, "notes": ["The constants are the independent ones, in Voigt's notation, with x along a and y in the plane of a and b.", "The first three moduli are a polycrystal's, as Hill's means of Reuss's and Voigt's bounds, and they give the sound speeds and the Debye temperature. The hydrostatic bulk modulus is a single crystal's, in the limit of zero pressure. The minimum conductivity is Cahill's estimate of what vibrations alone would carry in the same solid fully disordered, at high temperature, and isn't the crystal's.", "An elastically stable crystal can still have unstable vibrations.", "The remaining notes are on the crystal's structure and ground state.", "The gap in r²SCAN is typically 20 to 30% too narrow, by our tests."], "values": {"bulk_modulus_GPa": 63.1, "shear_modulus_GPa": 30.1, "young_modulus_GPa": 77.9, "poisson_ratio": 0.29, "elastically_stable": true, "elastic_constants_GPa": {"C11": 84.7, "C12": 38.7, "C13": 53.3, "C22": 84.7, "C23": 54.5, "C33": 125, "C44": 39.2, "C55": 40.6, "C66": 26.7, "C15": 1.0, "C25": -2.5, "C35": 3.1, "C46": 1.5}, "density_g_per_cm3": 4.68, "hydrostatic_bulk_modulus_GPa": 60.9, "bulk_modulus_bounds_GPa": [60.9, 65.2], "shear_modulus_bounds_GPa": [29.0, 31.1], "universal_anisotropy_index": 0.44, "bulk_over_shear_modulus": 2.1, "young_moduli_along_x_y_z_GPa": [58.0, 56.7, 77.2], "linear_compressibilities_along_x_y_z_per_TPa": [7.41, 7.38, 1.62], "longitudinal_sound_speed_km_per_s": 4.69, "transverse_sound_speed_km_per_s": 2.53, "mean_sound_speed_km_per_s": 2.83, "debye_temperature_K": 320, "minimum_lattice_thermal_conductivity_W_per_m_K": 0.78}, "measured": ["Measured on BaGeO3 (hexagonal): density 4.73 g/cm³."], "structure": {"cell": {"a": 13.221, "b": 7.651, "c": 11.681, "beta": 111.69}, "sites": [["Ba", "4c", 0.25, 0.25, 0], ["Ba", "8f", 0.0869, 0.2404, 0.4993], ["Ge", "4e", 0, 0.8319, 0.25], ["Ge", "8f", 0.1243, 0.4577, 0.2468], ["O", "4e", 0, 0.3635, 0.25], ["O", "8f", 0.0479, 0.069, 0.8919], ["O", "8f", 0.1093, 0.3078, 0.7484], ["O", "8f", 0.1253, 0.409, 0.1037], ["O", "8f", 0.2212, 0.4085, 0.3885]], "relaxed_in": "r²SCAN", "starting_structure": "a calculated one from the Alexandria database"}, "ground_state": {"method": "r²SCAN", "program": "dft", "energy_above_hull_meV_per_atom": 0, "magnetic_order": "none"}, "run_times": {"this_property": ["r²SCAN relaxation in a fixed cell for the elastic constants, 9 runs (30 atoms, 42 k-points): from 21 s (3 steps) to 74 s (5 steps) on 16 vCPUs (AMD EPYC), summing to 5.8 min."]}}